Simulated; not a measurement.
{"formula": "La4AgGeN", "space_group": "Cmcm", "property": "optical response and colour of a metal", "method": {"name": "r²SCAN", "program": "dft", "known_error": "In our tests on 21 metals, its reflectance near 633 nm missed the measured one by 4 percentage points in the median, but by 19 to 28 in copper, TiN and AuAl₂, and in an earlier test by 38 in VN."}, "notes": ["The spectrum is that of independent particles, without local fields or spin–orbit coupling. The free electrons' damping isn't calculated, but taken as 0.1 eV. The transitions between bands are smeared by 0.1 eV, and their lifetimes, which would smooth peaks and dips, are left out.", "A reflectance is a flat surface's at normal incidence, and the colour is that of its mirror reflection in daylight. They and ε are means over polarisations. The film is free-standing and has that mean ε, and the sunlight is AM1.5G. The sphere is far smaller than the wavelength, and a value for a range is a mean over photon energy.", "r²SCAN misplaces the f levels of La, so the transitions from or to them are unreliable."], "caution": "Some of these results are doubtful; see the notes after them.", "values": {"unscreened_plasma_energy_of_free_electrons_eV": null, "polarisation_of_plasmon_and_onset": "none, as they are those of the mean ε", "lowest_plasmon_eV": null, "interband_onset_eV": null, "reflectance_percent": {"450 nm": 43, "550 nm": 44, "633 nm": 49, "650 nm": 50}, "permittivity_at_633_nm": {"ε1": 0.09, "ε2": 14}, "interband_ε2": {"0.5 eV": 47, "0.75 eV": 33, "1 eV": 26, "1.25 eV": 24, "1.5 eV": 21, "2 eV": 14, "3 eV": 10, "5 eV": 6.1}, "colour_CIELAB": {"L*": 73, "a*": 1, "b*": 2, "C*": 2}, "sunlight_absorbed_by_an_opaque_piece_percent": 50, "daylight_through_a_10_nm_film_percent": 33, "width_of_hyperbolic_range_eV": 0.0, "absorption_of_a_small_sphere_in_water_um2_per_um3": {"400 to 700 nm": 19, "700 to 1350 nm": 5.6}, "mean_interband_ε2_from_800_to_2500_nm": 29}, "structure": {"cell": {"a": 7.182, "b": 15.177, "c": 7.174}, "sites": [["La", "4c", 0, 0.0753, 0.25], ["La", "4c", 0, 0.4258, 0.25], ["La", "8d", 0.25, 0.25, 0], ["Ag", "4c", 0, 0.6163, 0.25], ["Ge", "4c", 0, 0.8743, 0.25], ["N", "4c", 0, 0.2451, 0.25]], "relaxed_in": "r²SCAN", "starting_structure": "a calculated one from the Alexandria database"}, "ground_state": {"method": "r²SCAN", "program": "dft", "energy_above_hull_meV_per_atom": 52, "magnetic_order": "none"}, "notes_on_the_results": {"notes": ["In this method it is a semimetal, whose few free carriers depend on how the Fermi level is smeared. Their plasma energy comes out about 0.5 eV (0.4 along a, 0.6 along b and 0.5 along c), which is too rough to count as a value, and the plasmon gets none either.", "Up to 8 eV, the mean ε₂ of the transitions between bands has a local peak of 47 at 0.5 eV. It is already over 1 at 0.3 eV, the lowest energy that is looked at, so no onset is given.", "At 633 nm, by axis, ε is −1.7 + 14i along a, 3.5 + 15i along b and −1.6 + 15i along c. Depending on the polarisation, it reflects 50% along a, 45% along b and 51% along c, a contrast of 6 points.", "The absorption of a small sphere of it in water has no strong, clear peak between 0.5 and 5 eV, but rises to 68 μm² per μm³ by 5 eV. The sphere's plasmon needs ε₁ near −3.5 and a small ε₂.", "From 2.51 eV to 3.63 eV, ε₁ is negative for one polarisation and positive for another, and that is the widest of several such stretches. But to count as hyperbolic it has to be larger in size than ε₂ in both, and no such range is 0.05 eV wide. Within that stretch it comes nearest at 3.20 eV, where ε is 0.88 + 8.4i along a, −3.2 + 12i along b and 0.14 + 8.4i along c.", "The remaining notes are on the crystal's structure and ground state.", "The ground state's bands, in r²SCAN, touch or overlap only slightly, and that functional can close a real gap."]}, "run_times": {"this_property": ["r²SCAN single point with independent-particle optics (14 atoms, 144 k-points, 36-point k-mesh for the optics, 285 bands, k·p interpolation between the k-points): 4.8 min on 4 vCPUs (AMD EPYC)."]}}